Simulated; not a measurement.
{"formula": "YCuO2", "space_group": "P6_3/mmc", "property": "point defect", "of": {"defect": "C on O's site"}, "method": {"name": "HSE06 supercell at one k-point, with the atoms held where r²SCAN left them after a search in PBEsol, and corrected for its size", "program": "VASP 6.6.1, with our DFT code for the band gap and the permittivities, and pydefect 0.10.1 for the correction", "known_error": "Only two deep acceptors' levels were checked, which were 0.06 and 0.13 eV deeper than measured."}, "notes": ["Charges from +2 to −2 were calculated, in a supercell of 72 atoms whose images lie 10.6 Å apart. There, at one mean-value k-point, away from Γ, VASP relaxed 13 defect structures with PBEsol, and then, with r²SCAN, the best at each charge that the defect held. A relaxation stops, often at its first step in the second functional, once it is predicted to gain under 4 meV more in the first or 8 meV in the second, and that gain is counted. One that runs out of steps may have up to 50 meV left. The size correction (after Kumagai and Oba) uses a static permittivity of 7.7 to 11.6 by axis.", "VASP then ran HSE06 on six of the defect's structures and on the perfect cell, with the atoms held. Those are the states that were stable in r²SCAN or might become so, and the hybrid hasn't tested any other charge. The valence-band top is the perfect cell's highest level, moved by r²SCAN's step from its k-point to the true top, and the gap of 3.9 eV is HSE06's by our DFT code.", "Each charge's spin was chosen in PBEsol, at a k-point that splits degenerate levels, so a higher one may be the true one. Only the nearest neighbours are listed, so longer bonds may be left out.", "The remaining notes are on the crystal's structure and ground state.", "r²SCAN binds monovalent Cu in oxides too weakly against divalent Cu and the metal, by about 0.1 eV for each Cu atom in our test against measurement. So it makes Cu₂O unstable against CuO and Cu, though the real one is stable.", "r²SCAN puts Cu's and Ag's filled d levels too high, so such a compound's gap is typically 0.8 to 1.5 eV too narrow, and can close."], "caution": "Some of these results are doubtful; see the notes after them.", "values": {"host_band_gap_eV": 3.95, "stable_charges": [0, -1, -2], "transition_levels": [{"charges": "0/-1", "above_valence_band_eV": 2.14, "below_conduction_band_eV": 1.8}, {"charges": "-1/-2", "above_valence_band_eV": 2.93, "below_conduction_band_eV": 1.02}]}, "structure": {"cell": {"a": 3.533, "c": 11.329}, "sites": [["Y", "2a", 0, 0, 0], ["Cu", "2c", "1/3", "2/3", 0.25], ["O", "4f", "1/3", "2/3", 0.0904]], "relaxed_in": "r²SCAN", "starting_structure": "a calculated one from the Materials Project"}, "ground_state": {"method": "r²SCAN", "program": "our DFT code", "energy_above_hull_meV_per_atom": 20, "magnetic_order": "none"}, "notes_on_the_results": {"notes": ["A carrier is widely spread in the hybrid. In so small a cell its exchange with itself and the size correction then make its level too deep, so that isn't settled.", "A charge of +1 isn't counted, since its last carriers are probably the band's own, which only so small a cell holds near the defect.", "As the Fermi level rises through the gap, the defect's charge seems to go from +1 to 0, then −1, then −2. (+1/0) isn't settled, and came out 0.04 eV above the valence-band top and 3.91 eV below the conduction-band bottom. (0/−1) lies 2.14 eV above the valence-band top and 1.80 eV below the conduction-band bottom. (−1/−2) lies 2.93 eV above the valence-band top and 1.02 eV below the conduction-band bottom.", "Counting from the valence-band top, the study from r²SCAN's energies, in the same gap, has (+2/0) at 0.28 eV; (0/−1) at 2.20 eV; (−1/−2) at 2.94 eV. Not all of that study's levels are settled.", "At a charge of −2, it has 1 Cu at 1.76 Å and 3 Y at 2.28 Å, where O had 1 Cu at 1.81 Å and 3 Y at 2.28 Å. At a charge of −1, with one unpaired electron and 77% of the atoms' spin on one C, one Y and one Cu, it has 1 Cu at 1.76 Å and 3 Y at 2.31 to 2.36 Å, where O had 1 Cu at 1.81 Å and 3 Y at 2.28 Å. At a charge of 0, with two unpaired electrons and 47% of the atoms' spin on one C, it has 1 Cu at 1.75 Å and 3 Y at 2.44 Å, where O had 1 Cu at 1.81 Å and 3 Y at 2.28 Å. At a charge of +1, with one unpaired electron and 35% of the atoms' spin on one C, it has 1 Cu at 1.74 Å and 3 Y at 2.48 Å, where O had 1 Cu at 1.81 Å and 3 Y at 2.28 Å, and lies 0.3 Å off the site.", "At a charge of +1 a carrier has a wide orbital, which in so small a cell gains up to 0.12 eV too much by exchange with itself, so it may be bound that much less.", "HSE06 often makes so wide a gap too narrow, by a few tenths of an eV or, in the widest, by over 2 eV, so levels may lie further from one edge or both than is given, and one just inside the true gap may be missed."]}, "run_times": {"this_property": ["Our DFT code, r²SCAN single point (8 atoms, 98 k-points): 5 s on 4 vCPUs (Intel Xeon 6975P-C).", "Our DFT code, HSE06 single point with band energies (8 atoms, 98 k-points, bands at 2 k-points): 18 s on 16 vCPUs (AMD EPYC).", "Our DFT code, r²SCAN single point with band energies (8 atoms, 192 k-points, bands at 4 k-points): 6 s on 4 vCPUs (AMD EPYC).", "Our DFT code, r²SCAN DFPT Γ-point phonons, permittivity and Born charges with their ground state (8 atoms, 98 k-points, further k-points of its own for the field's response): 65 s on 4 vCPUs (Intel Xeon Platinum 8259CL).", "pydefect, finite-size charge corrections, 24 runs: 3 to 6 s each on 4 vCPUs (AMD EPYC), summing to 81 s.", "Its runs, timed or not, include those on the perfect crystal, and the semilocal search for the defect's structures."]}}